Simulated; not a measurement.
{"formula": "Zr2GeSiSe2", "space_group": "P-4m2", "property": "band gap", "method": {"name": "HSE06, without phonons or spin–orbit coupling", "program": "dft", "known_error": "In our tests HSE06 closed several narrow gaps, of up to 0.3 eV, and an optical one of 0.75 eV. A zero can also be false where the real crystal has a lower symmetry."}, "notes": ["The calculation keeps the crystal's symmetry, so it could miss a gap that needs orbitals or charges to order, or atoms to pair."], "values": {"band_gap_eV": 0.0}, "structure": {"cell": {"a": 3.667, "c": 8.456}, "sites": [["Zr", "2g", 0, 0.5, 0.2565], ["Ge", "1a", 0, 0, 0], ["Si", "1b", 0.5, 0.5, 0], ["Se", "2g", 0, 0.5, 0.6249]], "relaxed_in": "r²SCAN", "starting_structure": "a calculated one from the Open Quantum Materials Database"}, "ground_state": {"method": "r²SCAN", "program": "dft", "energy_above_hull_meV_per_atom": 5, "band_gap_eV": 0.0, "magnetic_order": "none"}, "notes_on_the_results": {"notes": ["The valence and conduction bands overlap, by at least 0.40 eV."]}, "run_times": {"this_property": ["HSE06 single point with band energies (6 atoms, 128 k-points, bands at 12 k-points): 23 s on 16 vCPUs (AMD EPYC)."]}}